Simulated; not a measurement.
{"formula": "MgCd3Te4", "space_group": "Amm2", "property": "point defect", "of": {"defect": "In on Cd's site", "site": ["Cd", "2a", 0, 0, 0.498]}, "method": {"name": "HSE06 supercell at one k-point, with the atoms held where r²SCAN+rVV10 left them after a search in PBEsol, and corrected for its size", "program": "VASP 6.6.1, with our DFT code for the band gap and the permittivities, and pydefect 0.10.1 for the correction", "known_error": "Twenty donors' levels were 0.13 eV from measured ones on average, but the eight deeper than 0.1 eV were 0.3 off and the worst 1.2."}, "notes": ["Charges from +1 to −1 were calculated, in a supercell of 48 atoms whose images lie 12.2 Å apart. There, at one mean-value k-point, away from Γ, VASP relaxed eleven defect structures with PBEsol, and then, with r²SCAN+rVV10, the best at each charge that the defect held. A relaxation stops, often at its first step in the second functional, once it is predicted to gain under 4 meV more in the first or 8 meV in the second, and that gain is counted. One that runs out of steps may have up to 50 meV left. The size correction (after Kumagai and Oba) uses a static permittivity of 9.5. Of two sites it is on the one that is lowest at a charge of +1, by 0.02 eV in PBEsol. Its other charges were started only there, and on another site its levels may differ.", "Only the nearest neighbours are listed, so longer bonds may be left out.", "A shallow level's depth isn't the hybrid's own, since the model takes its mass and permittivity from the study in r²SCAN.", "The remaining notes are on the crystal's structure and ground state.", "The gap in r²SCAN+rVV10 is typically 20 to 30% too narrow, by our tests.", "With spin–orbit coupling a gap in r²SCAN+rVV10 is usually too narrow, so it needn't be nearer the real one than the gap without."], "structure": {"cell": {"a": 4.596, "b": 9.184, "c": 12.992}, "sites": [["Mg", "2a", 0, 0, 0], ["Cd", "2a", 0, 0, 0.498], ["Cd", "4e", 0.5, 0.2488, 0.249], ["Te", "2b", 0.5, 0, 0.1212], ["Te", "2b", 0.5, 0, 0.6239], ["Te", "4d", 0, 0.247, 0.8752]], "relaxed_in": "r²SCAN+rVV10", "starting_structure": "a calculated one, made by putting other elements into a structure from the Materials Project or the Crystallography Open Database and relaxing it with the learned potential PET-OMat"}, "values": {"host_band_gap_eV": 1.92, "stable_charges": [1, 0], "further_charges_may_be_stable": true, "transition_levels": [{"charges": "+1/0", "above_valence_band_eV": 1.9, "below_conduction_band_eV": 0.02, "kind": "shallow donor"}]}, "ground_state": {"method": "r²SCAN+rVV10", "program": "our DFT code", "energy_above_hull_meV_per_atom": 2, "magnetic_order": "none"}, "notes_on_the_results": {"notes": ["VASP then ran HSE06 on four of the defect's structures and on the perfect cell, with the atoms held. Those are the states that were stable in r²SCAN or might become so, and the hybrid hasn't tested any other charge. The valence-band top is the perfect cell's highest level, moved by r²SCAN's step from its k-point to the true top, and the gap of 1.9 eV is HSE06's by our DFT code. These values leave out spin–orbit coupling, which narrows the ground state's gap by 0.25 eV.", "As the Fermi level rises through the gap, the defect's charge goes from +1 to 0. (+1/0) is shallow: no deeper state of its electron was found, and a hydrogen-like model with a calculated band mass of 0.13 free-electron masses binds it by roughly 0.02 eV. No negative state was found to be stable in the gap (but no starting structure put a second electron into the first one's distortion).", "Counting from the valence-band top, the study from r²SCAN+rVV10's energies, in the same gap, has (+1/0) at 1.76 eV. That study's energy at a charge of 0 isn't plain r²SCAN's, whose self-interaction tends to spread a carrier. The trapped electron's energy is taken from its orbital, as calculated in the same structure without that carrier. Not all of that study's levels are settled.", "At a charge of +1, it has 4 Te at 2.80 Å, where Cd had 4 Te at 2.82 Å."]}, "run_times": {"this_property": ["Our DFT code, r²SCAN single point, 2 runs (8 atoms): 6 s (32 k-points) and 13 s (128 k-points) on 4 vCPUs (AMD EPYC).", "Our DFT code, r²SCAN single point with band energies, 3 runs (8 atoms): from 6 s (32 k-points, bands at 10 k-points) to 23 s (32 k-points, bands at 63 k-points) on 4 vCPUs, summing to 42 s.", "Our DFT code, HSE06 single point with band energies (8 atoms, 45 k-points, bands at 1 k-point): 48 s on 16 vCPUs (AMD EPYC).", "Our DFT code, r²SCAN DFPT Γ-point phonons, permittivity and Born charges with their ground state (8 atoms, 54 k-points, 250-point k-mesh for the density and further k-points of its own for the field's response): 3.9 min on 4 vCPUs (AMD EPYC 9R45).", "pydefect, finite-size charge corrections, 16 runs: 2 to 3 s each on 4 vCPUs, summing to 33 s.", "Its runs, timed or not, include those on the perfect crystal, and the semilocal search for the defect's structures."]}}